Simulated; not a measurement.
{"formula": "Cu3B7O13Cl", "space_group": "F-43c", "property": "a calculation that gave no result", "of": {"calculation": "magnetocrystalline anisotropy", "settings": {"functional": "r2SCAN", "self-consistent": false}}, "method": {"name": "magnetocrystalline anisotropy, for the crystal as relaxed in r²SCAN+U (U = 3 eV on Cu)", "program": "dft"}, "notes": ["The remaining notes are on the crystal's structure and ground state.", "In our tests on ten oxides and oxychlorides of divalent Cu, the gap in r²SCAN with a U missed measured ones by 0.4 eV on average, and was from 1.0 too narrow to 0.4 too wide.", "r²SCAN+U can choose the wrong magnetic order, or give one to a crystal that really has none."], "caution": "The crystal's structure or ground state is in some doubt; see the notes after the results.", "structure": {"cell": {"a": 11.93}, "sites": [["Cu", "24c", 0, 0.25, 0.25], ["B", "24d", 0.25, 0, 0], ["B", "32e", 0.0811, 0.0811, 0.0811], ["O", "8a", 0, 0, 0], ["O", "96h", 0.0174, 0.0994, 0.1804], ["Cl", "8b", 0.25, 0.25, 0.25]], "relaxed_in": "r²SCAN+U (U = 3 eV on Cu)", "starting_structure": "a calculated one from the Materials Cloud three-dimensional crystals database, as copied in the data set Massive Atomic Diversity"}, "ground_state": {"method": "r²SCAN+U", "program": "dft", "energy_above_hull_meV_per_atom": 0, "magnetic_order": "antiferromagnetic"}, "notes_on_the_results": {"notes": ["The anisotropy is not settled, since the spins' response to spin–orbit coupling could not be solved in second variation. Self-consistent runs, which don't need that response, weren't made.", "The remaining notes are on the crystal's structure and ground state.", "In rougher runs, whose k-points may differ, another magnetic order lies only 1.8 meV per Cu above the one that is given, and has a gap in r²SCAN+U that is about 0.4 eV narrower."]}, "run_times": {"this_calculation": ["r²SCAN single point with force-theorem magnetic anisotropy, stopped by an error (48 atoms, 3×3×3 k-mesh, spin-polarised): 74 s on 16 vCPUs (AMD EPYC).", "r²SCAN single point (48 atoms, 3×3×3 k-mesh, spin-polarised): 29 s on 16 vCPUs (AMD EPYC).", "pymatgen, Ewald sums of magnetic dipoles: 1 s on 4 vCPUs (AMD EPYC).", "Together these used 28 vCPU-minutes."]}}